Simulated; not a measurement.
{"formula": "DyCu3Ga2", "space_group": "P6/mmm", "property": "electric field gradients and quadrupole couplings", "method": {"name": "r²SCAN", "program": "our DFT code", "known_error": "In our tests on 74 crystals, 83 quadrupole couplings of various elements lay typically 10% from the measured ones, and within 25% four times in five, though small ones can be far off."}, "notes": ["The gradients are for atoms at rest. Vzz is the tensor's principal value of largest size. A coupling is the size of eQVzz/h, for the isotope's tabulated quadrupole moment Q (Stone, IAEA, INDC(NDS)-0833, 2021).", "In our tests on five metals of lanthanides with 4f in the core, each relaxed in both codes, our DFT code's and VASP's gradients at atoms other than the lanthanide and Pt differed by up to a quarter, and small ones and their asymmetries by more.", "Any hyperfine field from the 4f moments of Dy is left out.", "The remaining notes are on the crystal's structure and ground state.", "A real form can lie above another if it is made at high pressure or temperature. DFT can also misrank two forms, as r²SCAN puts rutile above anatase, and hcp Co above bcc.", "Dy is calculated as trivalent, with its 4f electrons held in the core, so their moment and levels are left out. Its PAW file is pslibrary's, regenerated with an added f projector that was set by agreement with VASP."], "caution": "Some of these results are doubtful; see the notes after them.", "values": {"sites": {"Dy": {"Vzz_1e21_V_per_m2": null}, "Cu": {"Vzz_1e21_V_per_m2": 1.4, "asymmetry": 0.7, "Vzz_axis": "along c", "isotope": "63Cu", "quadrupole_coupling_size_MHz": 7.44, "highest_NQR_line_MHz": 4.01}, "Ga": {"Vzz_1e21_V_per_m2": -6.92, "asymmetry": 0.0, "isotope": "69Ga", "quadrupole_coupling_size_MHz": 28.6, "highest_NQR_line_MHz": 14.3}}}, "structure": {"cell": {"a": 5.24, "c": 3.925}, "sites": [["Dy", "1a", 0, 0, 0], ["Cu", "3g", 0.5, 0, 0.5], ["Ga", "2c", "1/3", "2/3", 0]], "relaxed_in": "r²SCAN", "starting_structure": "a calculated one from the Materials Project"}, "ground_state": {"method": "r²SCAN", "program": "our DFT code", "energy_above_hull_meV_per_atom": 68, "magnetic_order_without_4f_moments": "none"}, "notes_on_the_results": {"notes": ["In 10²¹ V/m², Vzz comes out as +2.56 (asymmetry 0.00) at Dy. That isn't given as a value, since the 4f electrons are frozen as a round shell, which leaves out their own gradient.", "By Löwdin's projections, Cu's d orbitals hold 9.70 electrons, and dxy + dx²−y² − (dxz + dyz)/2 − dz² is +0.04, with z along the axis of Vzz. These counts move charge from anions to cations, so they compare only between sites with like neighbours, and to about 0.03 electron. A positive imbalance makes Vzz more positive, but uneven p orbitals, which aren't counted, often outweigh it.", "At Ga, a coarser mesh of k-points may change the gradient by up to a quarter, or by 0.04 × 10²¹ V/m² where it is small.", "The remaining notes are on the crystal's structure and ground state.", "The crystal lies 68 meV per atom above another structure of this formula, one built by analogy with a form of ErCu₃Ga₂, in space group Cmmm."]}, "run_times": {"this_property": ["Our DFT code, r²SCAN single point with electric field gradients (6 atoms, 5,376 k-points): 17 s on 16 vCPUs (AMD EPYC).", "Our DFT code, r²SCAN single point with electric field gradients (6 atoms, 2,304 k-points): 27 s on 4 vCPUs (AMD EPYC).", "Our DFT code, r²SCAN single point (6 atoms, 1,300 k-points): 18 s on 4 vCPUs (AMD EPYC).", "Together these used 7.5 vCPU-minutes."]}}